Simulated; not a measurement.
{"formula": "BaAgBi", "space_group": "P-6m2", "property": "plasma frequency and Fermi velocity", "method": {"name": "r²SCAN+rVV10", "program": "The DFT code and BoltzTraP2 26.3.1", "known_error": "In our tests on 28 metals, its plasma frequencies missed the measured ones by 13% in the median and were mostly too high, most of all in the magnets Fe and FeSn, at 1.7 and 2.6 times the measured."}, "notes": ["BoltzTraP2 interpolated the bands from 1050 irreducible k-points. The sums over the Fermi surface are at 300 K, without spin–orbit coupling. The plasma frequency is Drude's, unscreened. All electrons are taken to have one mean free path λ, which isn't calculated. Correlations that make electrons heavier are left out."], "caution": "Some of these results are doubtful; see the notes after them.", "structure": {"cell": {"a": 4.903, "c": 4.776}, "sites": [["Ba", "1a", 0, 0, 0], ["Ag", "1d", "1/3", "2/3", 0.5], ["Bi", "1f", "2/3", "1/3", 0.5]], "relaxed_in": "r²SCAN+rVV10", "starting_structure": "a calculated one from the Alexandria database"}, "values": {"plasma_frequency_eV": 0.81, "rms_fermi_velocity_1e5_m_per_s": 6.22, "resistivity_times_mean_free_path_1e-16_ohm_m2": 540, "lowest_plasma_frequency_eV": 0.35, "highest_plasma_frequency_eV": 0.96, "resistivity_times_mean_free_path_along_best_axis_1e-16_ohm_m2": 397, "resistivity_times_mean_free_path_along_worst_axis_1e-16_ohm_m2": null}, "ground_state": {"method": "r²SCAN+rVV10", "program": "dft", "energy_above_hull_meV_per_atom": 39, "magnetic_order": "none"}, "notes_on_the_results": {"notes": ["The plasma frequency is 0.96 eV in the ab plane and 0.35 along c, with a root mean square of 0.81. On their own k-mesh, these sums have 0.022 states per eV and atom at the Fermi level.", "The resistivity times λ is 397 × 10⁻¹⁶ Ω m² in the ab plane and 2000 along c, with a harmonic mean of 540. A product of over 999 isn't given as a value, since it is only rough, and the k-mesh's noise can make it far too low.", "In this method it has few carriers, whose number rests on a slight overlap of the bands, so these figures are only rough.", "The remaining notes are on the crystal's structure and ground state.", "The crystal lies 39 meV per atom above another structure of this formula, a measured one (COD 2200912) in space group P6_3/mmc.", "Spin–orbit coupling takes the ground state's density of states at the Fermi level from 0.03 to 0.17 per eV per atom."]}, "run_times": {"this_property": ["r²SCAN+rVV10 single point with band energies, 6 runs (3 atoms, 8×8×8 k-mesh): from 8 s (bands at 400 k-points) to 30 s (bands at 320 k-points) on 4 vCPUs, summing to 2.2 min.", "r²SCAN+rVV10 single point with band energies (3 atoms, 8×8×8 k-mesh, bands at 1,050 k-points): 13 s on 16 vCPUs (Intel Xeon).", "BoltzTraP2, band interpolation and Boltzmann transport, 4 runs (3 atoms, 3 bands): from 5 s (84 irreducible k-points) to 10 s (1,050 irreducible k-points) on 4 vCPUs (AMD EPYC), summing to 25 s.", "Together these used 14 vCPU-minutes."]}}